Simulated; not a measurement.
{"formula": "LaNiGe2", "space_group": "Cmcm", "property": "surface energy and work function", "of": {"face": "(0 1 0)", "termination": "Ge, with La at 1.10 Å beneath it as cut"}, "method": {"name": "r²SCAN on a slab", "program": "dft", "known_error": "In our r²SCAN tests, work functions were 0.2 eV too low on average and up to 0.7 (37 faces of 16 crystals), and five elements' mean surface energies within 21% of measurement; compounds' are untested."}, "notes": ["The surface stress is rough: in our test on one face of a metal, it went from 0.8 to 1.9 N/m with the mesh and the thickness.", "The cut breaks 21.8 La–Ge (3.36 Å) and 10.9 Ge–Ge (2.58 Å) bonds per nm², for the two new faces together.", "The slab is bare and stoichiometric. A learned potential (PET-OMat) chose its cut and starting positions, from which r²SCAN relaxed it. A reconstruction may have been missed, and no other thickness was tried."], "structure": {"cell": {"a": 4.329, "b": 16.857, "c": 4.238}, "sites": [["La", "4c", 0, 0.1089, 0.25], ["Ni", "4c", 0, 0.3168, 0.25], ["Ge", "4c", 0, 0.4566, 0.25], ["Ge", "4c", 0, 0.75, 0.25]], "relaxed_in": "r²SCAN", "starting_structure": "a calculated one from the Materials Project", "slab": {"atoms": 16, "thickness_A": 16.9, "surface_cell": {"a": 4.24, "b": 4.33, "gamma": 90.0}}}, "values": {"surface_energy_J_per_m2": 1.42, "work_function_eV": 4.51, "tensile_surface_stress_averaged_over_directions_N_per_m": 0.2, "outer_atoms_move_out_from_slab_middle_A": {"Ge": -0.16}}, "ground_state": {"method": "r²SCAN", "program": "dft", "energy_above_hull_meV_per_atom": 0, "magnetic_order": "none"}, "run_times": {"this_property": ["The learned potential PET-OMat, first guess at the structure, which DFT may not use (8 atoms): 11 s on 4 vCPUs (AMD EPYC).", "The learned potential PET-OMat, screening and relaxations of candidate slabs, 3 runs (at most 112 atoms): from 27 s (1 face) to 2.9 min (13 faces) on 16 vCPUs (AMD EPYC), summing to 3.8 min.", "r²SCAN relaxation in a fixed cell, 3 runs (cell with vacuum): from 17 s (16 atoms, 81 k-points, 4 steps) to 73 s (32 atoms, 24 k-points, 6 steps) on 16 vCPUs (AMD EPYC), summing to 2.1 min.", "r²SCAN single point, 6 runs: from 17 s (16 atoms, 169 k-points, cell with vacuum) to 69 s (32 atoms, 54 k-points, cell with vacuum) on 16 vCPUs (AMD EPYC), summing to 3.5 min.", "Together these used 2.5 vCPU-hours.", "These runs were for 3 cuts of its faces together."]}}